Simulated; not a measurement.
{"subject": "Segregation of Hf to the coincidence interface of Cu(111) with N-terminated WC-type TaN(0001)", "series": ["Guests at the coincidence interface of Cu(111) with N-terminated WC-type TaN(0001), in which the guest changes", "Hf at the interfaces of Cu (fcc), in which the other material or the faces that meet changes"], "method": "Plane-wave PAW r²SCAN, at a cutoff of 510 eV, with no spin–orbit coupling, zero-point energy or entropy. The periodic cell has 147 sites and one guest for every 0.66 nm² of the interface, 8.8 Å from its images. Its size is fixed, and its second interface, whose atoms are held, is 14.0 Å away across the Cu. The learned potential PET-MAD proposed forms at the interface from 19 starts. r²SCAN relaxed 3 of those forms, mostly the likeliest to be lowest. The perfect crystal, in a cell of 108 sites, was searched likewise. The starts had the guest both on sites and in holes, and an atom that it replaces goes to the perfect crystal. A guest beside a vacancy wasn't tried, and a large one may lie lower there. Nor was it tried on the sites of the TaN or inside that, where it may lie lower. Relaxations ran to 0.015 eV/Å, looser than the program's default, on 6 k-points with a Gaussian smearing of 0.25 eV. Each energy is a single point on 35 k-points, at a smearing of 0.15 eV, with a search for lower electronic states, extrapolated to no smearing. In those the program solves a few k-points and interpolates to the rest, which isn't its default, and the search's trials take a coarser mesh. The other cells' meshes are about as dense. The other methods are such single points on r²SCAN's lowest structures, scaled to their own volume of Cu: PBEsol (480 eV, lengths × 0.9964) and RPBE (480 eV, lengths × 1.0269). Neighbours are an element's atoms up to 1.25 times as far as its nearest. A segregation energy is a form's energy less that of the guest's lowest form in the perfect crystal, so a negative one means that the interface binds it. Whether the guest would dissolve or precipitate isn't tested.", "known_errors": "In our tests on 6 cases at interfaces, twice the area moved the lowest segregation energy by 0.04 eV on average (8% of the mean size, and at most 0.11 eV), and the change in the work of separation by 0.07 eV on average (8% of the mean size, and at most 0.18 eV). Harder searches on other potentials found a form over 0.05 eV lower, in the bulk or at the interface, in none of 20 random cases, and on the faces in 4 of 20. None of those tests had a compound wire or SiO2. ", "lab_check": "Too few measurements could be compared to pass or fail our segregation energies at interfaces. Against the only one, a loosely measured enthalpy at Al's interface with Al₂O₃, r²SCAN bound the guest too weakly, by 57% of the measured size.", "clean_interface": {"method": "r²SCAN", "surface_cells_of_wire_and_partner": [4, 3], "angle_between_their_shortest_lattice_vectors_deg": 30.0, "wire_strain_percent": 0, "partner_principal_strains_percent": [-0.6, -0.6], "wire_thickness_A": 14.0, "partner_thickness_A": 9.9, "wire_atoms_in_a_full_layer": 12, "wire_atoms_added_at_the_interface": 0, "wires_outer_layers": [{"atoms": 12, "spacing_from_the_partners_first_layer_A": 1.65}], "pairs_across_the_interface": {"Cu-N": {"shortest_A": 1.88, "within_2.44_A": {"pairs_per_nm2": 31.6, "mean_A": 2.1}}, "Cu-Ta": {"shortest_A": 2.92, "within_3.62_A": {"pairs_per_nm2": 40.6, "mean_A": 3.34}}}, "work_of_parting_one_layer_within_the_wire_J_m2": 3.32, "found_by": "learned potentials' searches over translations and the number of the wire's atoms, with the lowest forms relaxed in r²SCAN. The orientation and termination were chosen, and the interface was kept sharp."}, "doubts": ["Some of these results are doubtful; see the notes after them."], "in_the_perfect_crystal": [{"form": "in place of Cu", "r²SCAN": {"site_without_the_guest": {"neighbours": "12 Cu at a mean 2.53 Å", "Voronoi_volume_A3": 11.4}, "guest_to_neighbours_A": {"Cu": [2.62, 2.62, 2.62, 2.62, 2.62, 2.62, 2.62, 2.62, 2.62, 2.62, 2.62, 2.62]}, "guest_Voronoi_volume_A3": 12.7, "largest_move_of_the_host_A": 0.09, "guest_Bader_charge_e": 1.55}}], "at_the_interface": [{"form": "in place of Cu, 0.5 Å from the plane", "such_places_per_nm2": 13.55, "r²SCAN": {"site_without_the_guest": {"neighbours": "2 N at a mean 2.13 Å, 9 Cu at a mean 2.54 Å and 3 Ta at a mean 3.39 Å", "Voronoi_volume_A3": 10.9}, "guest_off_that_site_A": 0.76, "guest_to_neighbours_A": {"N": [2.06, 2.07, 2.16], "Cu": [2.59, 2.66, 2.68, 2.68, 2.7, 2.79, 2.82, 2.88, 2.96]}, "guest_Voronoi_volume_A3": 11.4, "largest_move_of_the_host_A": 0.66, "guest_Bader_charge_e": 1.98, "segregation_energy_eV": -3.06}}, {"form": "in place of Cu, 1.0 Å from the plane (the tightest site)", "such_places_per_nm2": 4.52, "r²SCAN": {"site_without_the_guest": {"neighbours": "1 N at a mean 1.88 Å and 9 Cu at a mean 2.50 Å", "Voronoi_volume_A3": 10.5}, "guest_to_neighbours_A": {"N": [1.94], "Cu": [2.58, 2.58, 2.58, 2.58, 2.59, 2.59, 2.64, 2.64, 2.65]}, "guest_Voronoi_volume_A3": 11.8, "largest_move_of_the_host_A": 0.17, "guest_Bader_charge_e": 1.73, "segregation_energy_eV": -0.12}}, {"form": "in place of Cu, 2.8 Å from the plane (the roomiest site)", "such_places_per_nm2": 4.52, "r²SCAN": {"site_without_the_guest": {"neighbours": "12 Cu at a mean 2.54 Å", "Voronoi_volume_A3": 11.5}, "guest_to_neighbours_A": {"Cu": [2.6, 2.6, 2.6, 2.62, 2.62, 2.62, 2.63, 2.63, 2.63, 2.65, 2.65, 2.65]}, "guest_Voronoi_volume_A3": 12.8, "largest_move_of_the_host_A": 0.12, "guest_Bader_charge_e": 1.58, "segregation_energy_eV": 0.07}}], "lowest_form": {"segregation_energy_eV": {"r²SCAN": -3.06, "PBEsol": -2.96, "RPBE": -3.05}, "agreement": "The methods agree on the sign. In r²SCAN, PBEsol and RPBE the interface binds the guest. They span 0.10 eV, or 3% of the largest."}, "cohesion": {"method": "The cell is parted between its two materials by 13 Å of vacuum, with a dipole correction, and relaxed. The change in the work of separation is the guest's energy on the faces less that in its lowest form at the interface (Rice and Wang's measure), so a positive one strengthens it and a negative one embrittles it. This is ideal brittle parting, with no plasticity, and it matters only as far as the guest gathers there. r²SCAN relaxed 4 of the potential's forms on the faces. The two materials stay joined at the cell's second interface.", "lab_check": "This sort missed its lab check, of the sign of a guest's effect on adhesion. With the guest in the lowest form that counted on either face, r²SCAN (in some cases r²SCAN+rVV10) had the right sign in 12 of 13 cases where it lowers a measured adhesion, and in 6 of 11 where it raises one (3 of 11 before we found values on oxides' faces unsound, and stopped counting them). With the guest kept on the wire's face those were 9 of 13 and 9 of 11. Most of the measurements are loose, and a bare face can be far more reactive than a real one.", "doubts": ["Some of these results are doubtful; see the notes after them."], "with_the_guest_on_the_face_of_the_wire": {"form": "in place of Cu, 0.3 Å beyond the outermost plane of the face of Cu", "r²SCAN": {"site_without_the_guest": {"neighbours": "9 Cu at a mean 2.52 Å"}, "guest_off_that_site_A": 0.34, "guest_to_neighbours_A": {"Cu": [2.62, 2.62, 2.62, 2.62, 2.62, 2.62, 2.76, 2.76, 2.77]}, "largest_move_of_the_host_A": 0.08, "guest_Bader_charge_e": 1.47, "change_in_work_function_eV": -0.27, "segregation_energy_eV": -0.1}, "change_in_work_of_separation_eV_per_guest": {"r²SCAN": 2.96, "PBEsol": 2.86}, "at_this_coverage": {"r²SCAN": {"J_m2": 0.71, "percent_of_the_clean_work": 30.0}}}, "with_the_guest_on_the_face_of_the_other_material": {"form": "added, 1.3 Å beyond the outermost plane of the face of TaN", "r²SCAN": {"guest_to_neighbours_A": {"N": [1.96, 1.96, 1.96]}, "largest_move_of_the_host_A": 0.17, "guest_Bader_charge_e": 2.11, "change_in_work_function_eV": -3.24, "segregation_energy_eV": -4.09}, "change_in_work_of_separation_eV_per_guest": {"r²SCAN": -1.03, "PBEsol": -0.88, "RPBE": -0.12}, "at_this_coverage": {"r²SCAN": {"J_m2": -0.25, "percent_of_the_clean_work": -10.4}}, "agreement": "The methods agree on the sign. In r²SCAN, PBEsol and RPBE it lowers the work of separation of the interface. They span 0.91 eV, or 88% of the largest."}, "notes_on_the_results": {"doubts": ["So its faces are metastable, and the value of a guest that disturbs them is unsure by up to about 1.1 eV."]}}, "structure": {"about": "The lowest form at the interface, relaxed in r²SCAN, in Å, from the guest outwards. The interface is normal to z.", "cell": [[7.585, 4.379, 0.0], [-7.585, 4.379, 0.0], [0.0, 0.0, 23.935]], "atoms": "Hf 0.00 0.00 0.00; N 1.61 0.10 1.28; N -0.91 -1.35 1.27; N -0.89 1.53 1.24; Cu -1.26 2.18 -0.58; Cu -2.61 -0.08 -0.52; Cu 2.64 -0.08 -0.45; Cu -1.23 -2.34 -0.46; Cu 1.40 2.24 -0.53; Cu 1.38 -2.37 -0.53; Cu -1.19 0.55 -2.50; Cu 1.37 0.58 -2.46; Cu 0.10 -1.63 -2.47; Ta 0.76 -1.35 2.57; Ta 0.76 1.60 2.53; Ta -1.79 0.12 2.52; N 1.59 -2.78 1.32; N 1.59 3.05 1.26; N -3.46 0.13 1.26; Cu 0.10 2.74 -2.53; Cu -2.41 -1.62 -2.51; Cu 2.61 -1.61 -2.51; Ta 3.28 0.13 2.53; Ta -1.78 -2.80 2.52; N 1.59 0.14 4.01; Ta -1.77 3.04 2.50; Cu 0.06 4.30 -0.41; N -0.95 -1.32 4.01; Cu -3.75 2.13 -0.46; N -0.94 1.59 3.99; Cu 3.89 2.04 -0.52; Cu -2.46 2.75 -2.53; N 4.12 -1.33 1.26; Cu -3.74 0.59 -2.50; Cu 2.68 2.75 -2.52; N 4.12 1.58 1.31; Cu 3.92 0.54 -2.47; Cu 0.14 1.20 -4.55; Cu -1.12 -0.98 -4.55; Cu 1.39 -0.97 -4.55; Cu -4.97 -0.10 -0.25; N 1.59 -2.79 4.00; Cu 5.14 -0.12 -0.21; Ta -4.31 -1.34 2.48; Ta -4.30 1.59 2.48; N 1.58 3.06 3.99; N -3.47 0.14 3.99; Cu -2.40 1.21 -4.57; Cu 2.68 1.20 -4.55; Cu 0.14 -3.18 -4.52; Ta 0.74 -1.32 5.42; Ta 0.74 1.61 5.41; Ta -1.79 0.14 5.41; Cu -1.13 3.40 -4.56; Cu 1.41 3.39 -4.56; N 4.12 -1.32 3.99; Cu -3.64 -0.97 -4.56; N 4.11 1.60 4.00; Cu 3.92 -0.98 -4.56; Ta 3.27 0.14 5.41; Ta -1.79 -2.78 5.41; Ta -1.79 3.06 5.40; Cu 0.17 -0.33 -6.60; Cu -6.22 0.50 -2.47; N 6.65 0.13 1.27; Cu -4.93 1.21 -4.55; Cu 6.41 0.53 -2.44; Cu -1.09 1.86 -6.61; Cu 5.20 1.20 -4.53; Cu 1.44 1.86 -6.60; N 1.57 0.15 6.83; Cu -2.35 -0.33 -6.60; N -0.96 -1.31 6.83; Ta -4.32 -1.31 5.40; N -0.96 1.61 6.82; Ta -4.32 1.60 5.41; Cu -1.09 -2.52 -6.59; Cu 2.70 -0.33 -6.60; Cu 1.43 -2.52 -6.60; Ta -6.85 0.13 2.49; N 1.57 -2.77 6.82; N 1.57 3.07 6.83; N -3.49 0.15 6.83; Cu 0.18 4.05 -6.59; N 6.64 0.13 3.99; Cu -3.62 1.87 -6.61; Cu 3.97 1.86 -6.61; N 4.10 -1.31 6.83; N 4.10 1.61 6.82; Cu -4.88 -0.33 -6.60; Cu 5.23 -0.33 -6.60; Ta 0.72 -1.29 8.31; Ta 0.73 1.62 8.31; Ta -1.81 0.16 8.31; Cu -1.05 0.32 -8.66; Ta -6.85 0.14 5.41; Cu 1.48 0.32 -8.64; Cu 0.21 -1.86 -8.66; Ta 3.25 0.16 8.31; Ta -1.80 -2.75 8.31; Cu 0.22 2.52 -8.66; Ta -1.81 3.09 8.31; Cu -2.30 -1.86 -8.66; Cu 2.75 -1.86 -8.66; Cu -2.32 2.52 -8.66; Cu -3.57 0.32 -8.63; Cu 2.74 2.52 -8.66; Ta -4.34 -1.29 8.31; Ta -4.33 1.62 8.31; N 6.63 0.15 6.83; Cu 4.00 0.32 -8.65; N -0.97 1.62 9.46; N -0.97 -1.29 9.57; N 1.56 0.17 9.58; N 1.56 -2.75 9.46; N 1.56 3.08 9.57; N -3.49 0.17 9.58; N 4.09 1.63 9.46; N 4.09 -1.29 9.57; Cu -6.11 0.32 -8.65; Cu 0.26 0.95 -10.68; Ta -6.87 0.16 8.31; Cu 6.54 0.32 -8.63; Cu -1.01 -1.21 -10.76; Cu 1.53 -1.20 -10.70; Cu -2.30 0.98 -10.69; Cu 2.76 0.98 -10.69; Cu 0.32 -0.61 11.13; Cu -0.99 3.18 -10.70; Cu 0.23 -3.40 -10.69; Cu 1.52 3.16 -10.76; Cu -3.52 -1.20 -10.70; Cu 1.51 1.63 11.13; Cu -2.20 -0.52 11.13; Cu -0.97 1.62 11.34; Cu 2.86 -0.52 11.13; Cu -1.02 -2.75 11.13; Cu 4.05 -1.21 -10.76; N 6.62 0.17 9.58; Cu -4.79 0.95 -10.68; Cu 1.56 -2.75 11.34; Cu 0.33 3.86 11.13; Cu -3.55 1.63 11.13; Cu 5.32 0.95 -10.68; Cu -4.73 -0.61 11.13; Cu 4.09 1.63 11.34; Cu 5.38 -0.61 11.13"}, "notes_on_the_results": {"doubts": ["A form that counts at the interface moves three or more of the host's atoms by over 0.6 Å in this narrow cell, so its energy may depend on the coverage. ", "In its lowest form at the interface the two sides have sheared by 0.5 Å, which one atom couldn't do to a wide interface, so its energy depends on the cell's coverage."]}, "run_times": ["relaxations with the learned potential PET-MAD, which propose the guest's sites, 3 runs (108 to 147 atoms): 98 to 337 s each on 16 vCPUs (AMD EPYC, Intel Xeon).", "r²SCAN relaxation, 9 runs (108 to 147 atoms): 95 to 948 s each on 8 vCPUs (AMD EPYC, Intel Xeon).", "r²SCAN single point, with a search for lower electronic states, in the DFT code, 2 runs (108 to 147 atoms): 36 to 69 s each on one H200.", "r²SCAN single point, with a search for lower electronic states, in the DFT code, 4 runs (108 to 147 atoms): 1,314 to 2,333 s each on 16 vCPUs (AMD EPYC, Intel Xeon).", "PBEsol stresses of the perfect crystal, for its lattice, in the DFT code (1 atoms): 4 s on 16 vCPUs (AMD EPYC).", "PBEsol single point, with a search for lower electronic states, in the DFT code, 5 runs (108 to 148 atoms): 22 to 63 s each on one H100.", "PBEsol single point, with a search for lower electronic states, in the DFT code, 3 runs (108 to 147 atoms): 22 to 58 s each on one H200.", "RPBE stresses of the perfect crystal, for its lattice, in the DFT code (1 atoms): 5 s on 16 vCPUs (AMD EPYC).", "RPBE single point, with a search for lower electronic states, in the DFT code, 6 runs (108 to 148 atoms): 25 to 105 s each on one H100.", "RPBE single point, with a search for lower electronic states, in the DFT code, 2 runs (147 atoms): 35 to 98 s each on one H200.", "r²SCAN relaxation, in which at least one calculation stopped for want of memory: 234 s on 8 vCPUs (AMD EPYC).", "r²SCAN relaxation (147 atoms): 21 s on one H200.", "r²SCAN relaxation, 5 runs (147 to 148 atoms): 18 to 28 s each on one H100.", "r²SCAN single point, with a search for lower electronic states, in the DFT code, 4 runs (147 to 148 atoms): 154 to 198 s each on one H100."]}